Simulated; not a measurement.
{"formula": "Li2Mg2US6", "space_group": "C2/m", "property": "band gap", "method": {"name": "HSE06, without phonons or spin–orbit coupling, but for the values that name the coupling", "program": "dft", "known_error": "In our three tests on gaps that end in an empty f level, HSE06 without spin–orbit coupling lay 0 to 1.1 eV above the measured optical gap."}, "notes": ["The change that spin–orbit coupling makes to the gap is from HSE06 made self-consistent with it.", "Coordinates of k are in the reciprocal axes of the conventional cell."], "structure": {"cell": {"a": 6.445, "b": 11.056, "c": 6.483, "beta": 108.96}, "sites": [["Li", "4g", 0, 0.1656, 0], ["Mg", "4h", 0, 0.3323, 0.5], ["U", "2c", 0, 0, 0.5], ["S", "4i", 0.2477, 0, 0.2646], ["S", "8j", 0.239, 0.1653, 0.7395]], "relaxed_in": "r²SCAN", "starting_structure": "a calculated one from the Alexandria database"}, "values": {"band_gap_eV": 2.14, "gap_type": "indirect", "valence_top_at": "zone-boundary point k = (0, 1, 0)", "conduction_bottom_at": "zone-boundary point k = (0, 1, 0.5)", "least_direct_gap_eV": 2.19, "least_direct_gap_at": "zone-boundary point k = (0, 1, 0)", "band_gap_with_spin_orbit_eV": 1.97, "least_direct_gap_with_spin_orbit_eV": 2.01}, "ground_state": {"method": "r²SCAN", "program": "dft", "energy_above_hull_meV_per_atom": 62, "band_gap_eV": 0.99, "band_gap_with_spin_orbit_eV": 0.87, "magnetic_order": "none"}, "run_times": {"this_property": ["HSE06 single point with band energies, 2 runs (11 atoms): 59 s (3×3×3 k-mesh, bands at 3 k-points) and 2.9 min (84 k-points, bands at 4 k-points) on 16 vCPUs.", "HSE06+SOC single point with band energies (11 atoms, 3×3×3 k-mesh, bands at 3 k-points): 3.1 min on 16 vCPUs (Intel Xeon).", "Together these used 1.8 vCPU-hours."]}}